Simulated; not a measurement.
{"formula": "KDy(SO4)2·H2O", "space_group": "P2_1/c", "property": "surface energy and band edges", "of": {"face": "(0 1 0)", "termination": "OH, with OH at 0.39 Å and O at 0.56 Å beneath it as cut"}, "method": {"name": "r²SCAN on a slab, with HSE06 for the band edges that are marked so", "program": "our DFT code", "known_error": "In our tests on ten faces, ionisation energies were on average 0.4 eV off in HSE06 and 0.8 in r²SCAN, and up to 1.1 and 1.7 too low (MgO), and seven faces' affinities 0.3 and 0.4 eV off on average, and up to 0.9 and 1.2; the surface energy is untested."}, "notes": ["The band edges are the crystal's own, and leave out the face's states in the gap.", "The cut parts a slightly buckled plane of atoms, and a face that ends in the whole plane can have very different values.", "The cut breaks 6.6 K–O (2.86 to 3.11 Å) and 4.4 Dy–O (2.31 to 2.32 Å) bonds per nm², besides 2.2 H···O (2.10 Å) hydrogen bonds, for the two new faces together.", "The band edges leave out the 4f levels of Dy, which may really lie in the gap and set the ionisation energy or the affinity.", "The slab is bare and stoichiometric. A learned potential (PET-OMat) chose its cut and starting positions, from which r²SCAN relaxed it, with its middle held. A reconstruction may have been missed.", "The remaining notes are on the crystal's structure and ground state.", "Dy is calculated as trivalent, with its 4f electrons held in the core, so their moment and levels are left out. Its PAW file is pslibrary's, regenerated with an added f projector that was set by agreement with VASP.", "The gap in r²SCAN is usually too narrow, but the 4f levels that are left out, above all Pr's and Tb's, can really lie inside a wide gap, and make the real one narrower still."], "caution": "Some of these results are doubtful; see the notes after them.", "values": {"surface_energy_J_per_m2": 0.33, "ionisation_energy_eV": 7.95, "electron_affinity_eV": 1.49, "ionisation_energy_hse06_eV": 8.83, "electron_affinity_hse06_eV": 1.21, "gap_at_face_eV": 5.87, "filled_surface_states_above_valence_top_eV": 0.6, "tensile_surface_stress_averaged_over_directions_N_per_m": 0.4, "outer_atoms_move_out_from_slab_middle_A": {"O": -0.34, "H": 0.1}}, "structure": {"cell": {"a": 10.093, "b": 8.211, "c": 10.28, "beta": 119.11}, "sites": [["K", "4e", 0.2073, 0.1669, 0.1848], ["Dy", "4e", 0.2543, 0.6413, 0.0403], ["H", "4e", 0.4397, 0.5563, 0.6394], ["H", "4e", 0.3207, 0.5165, 0.4785], ["S", "4e", 0.0529, 0.6347, 0.183], ["S", "4e", 0.4932, 0.2064, 0.5958], ["O", "4e", 0.0619, 0.7594, 0.0821], ["O", "4e", 0.0841, 0.7083, 0.3255], ["O", "4e", 0.1014, 0.0641, 0.3854], ["O", "4e", 0.166, 0.5091, 0.2017], ["O", "4e", 0.3358, 0.5809, 0.564], ["O", "4e", 0.3769, 0.6182, 0.902], ["O", "4e", 0.4002, 0.0918, 0.6291], ["O", "4e", 0.4022, 0.2109, 0.9544], ["O", "4e", 0.445, 0.6738, 0.2801]], "relaxed_in": "r²SCAN", "starting_structure": "a calculated one from the Materials Project", "slab": {"atoms": 180, "thickness_A": 24.6, "surface_cell": {"a": 10.09, "b": 10.32, "gamma": 60.5}}}, "ground_state": {"method": "r²SCAN", "program": "our DFT code", "energy_above_hull_meV_per_atom": 0, "magnetic_order_without_4f_moments": "none"}, "notes_on_the_results": {"notes": ["Relaxing moves O atoms by up to 1.4 Å, so the values are of a face that has rearranged, and may no longer end as it was cut.", "The gap is wider than any in our tests, so the band edges may be off by more than in those.", "The surface stress isn't converged with thickness: a thinner slab gives -0.2 N/m.", "The remaining notes are on the crystal's structure and ground state.", "The crystal's relaxation moved far from the starting structure.", "Learned potentials relaxed some other structures of this formula and put them higher, and DFT didn't calculate them, so one may still be lower."]}, "run_times": {"this_property": ["The learned potential PET-OMat, first guess at the structure, which DFT may not use (60 atoms): 20 s on 4 vCPUs (AMD EPYC).", "The learned potential PET-OMat, screening and relaxations of candidate slabs, 4 runs: from 4.4 min (at most 128 atoms, 1 face) to 23 min (at most 128 atoms, 9 faces) on 16 vCPUs, summing to 55 min.", "Our DFT code, r²SCAN relaxation in a fixed cell, 6 runs (4 k-points, cell with vacuum): from 2.1 min (120 atoms, 10 steps) to 7.3 min (180 atoms, 20 steps) on 16 vCPUs, summing to 24 min.", "Our DFT code, r²SCAN single point, 11 runs: from 17 s (60 atoms, 16 k-points) to 2.7 min (180 atoms, 6 k-points, cell with vacuum) on 16 vCPUs, summing to 11 min.", "Our DFT code, r²SCAN single point with band energies, 4 runs: from 20 s (60 atoms, 12 k-points, bands at 1 k-point) to 4.4 min (180 atoms, 6 k-points, bands at 14 k-points, cell with vacuum) on 16 vCPUs, summing to 10 min.", "Our DFT code, r²SCAN single point with band energies (60 atoms, 8 k-points, bands at 1 k-point): 30 s on 4 vCPUs (Intel Xeon).", "Our DFT code, HSE06 single point, 3 runs: from 2.9 min (60 atoms, 8 k-points) to 93 min (120 atoms, 2 k-points, cell with vacuum) on 32 vCPUs, summing to 2.2 h.", "Together these used 96 vCPU-hours.", "These runs were for 3 cuts of its faces together."]}}